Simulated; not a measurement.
{"formula": "Sr2Pd3PtSb4", "space_group": "P-4m2", "property": "orbital make-up of the electronic states", "method": {"name": "r²SCAN, with Löwdin's projections of the states", "program": "our DFT code", "known_error": "In our tests on 61 crystals, our DFT code and VASP agreed within 0.05 eV on a centre and 1 point on a share nine times in ten, but another choice of orbitals often changes a share by 10 to 60% of itself, and typically moves a centre by 0.1 eV, or by 0.3 for an early metal's d and 0.7 for a metal's p."}, "notes": ["Our DFT code projects the states on free atoms' orbitals, made orthogonal by Löwdin's method, and our own script averages over energy, so counts and shares are approximate.", "A shell's centre is the mean energy of the middle 80% of its filled states, over all its element's atoms, and its marks are the means around their 10% and 90% points. Its count includes its share of the bonds, so a formally empty shell has one too.", "Energies are from the Fermi level, and states are counted down to −12 eV, or −17 for Sb 5s and Sb 5p. A shell may have gaps between its marks, so its centre is a mean and needn't be a level. Weight in a distant band can pull a mark far out, and the centre too.", "Densities of states are of both spins, and are converged to about 5%, except beside narrow peaks and in dips. Those at the Fermi level are averaged over about 0.1 eV, so beside a steep edge they take in its tail.", "The rest of the states lies in shells that aren't named, such as most elements' outer s, or in no orbital, as between the atoms. Most metals' empty p shells aren't projected on, so their neighbours' counts and shares take in part of that weight.", "The empty d shell of Sr is projected on for the shares, and not for the counts.", "The d shell of Sr is wide enough to take in part of the neighbours' states, so its weight at the Fermi level can be too high.", "These states are calculated without spin–orbit coupling, which would split Pt 5d and Sb 5p."], "structure": {"cell": {"a": 4.679, "c": 10.711}, "sites": [["Sr", "2g", 0, 0.5, 0.2408], ["Pd", "1a", 0, 0, 0], ["Pd", "2g", 0, 0.5, 0.6282], ["Pt", "1b", 0.5, 0.5, 0], ["Sb", "1c", 0.5, 0.5, 0.5], ["Sb", "1d", 0, 0, 0.5], ["Sb", "2g", 0, 0.5, 0.8746]], "relaxed_in": "r²SCAN", "starting_structure": "a calculated one from the Alexandria database"}, "values": {"filled_shells": {"Pd 4d": {"electrons_per_atom": 9.4, "centre_eV": -3.36, "lower_mark_eV": -4.9, "upper_mark_eV": -1.7}, "Pt 5d": {"electrons_per_atom": 9.2, "centre_eV": -3.32, "lower_mark_eV": -4.9, "upper_mark_eV": -1.4}, "Sb 5s": {"electrons_per_atom": 1.7, "centre_eV": -9.71, "lower_mark_eV": -11.2, "upper_mark_eV": -3.3}, "Sb 5p": {"electrons_per_atom": 3.7, "centre_eV": -3.45, "lower_mark_eV": -5.7, "upper_mark_eV": -0.6}}, "states_at_the_fermi_level_per_eV_per_atom": 0.41, "mean_states_per_eV_per_atom_in_ranges_from_the_fermi_level": {"−1.5 to 0 eV": 0.55, "−0.3 to 0 eV": 0.5, "0 to 0.3 eV": 0.38, "0 to 1.5 eV": 0.34}, "shares_at_the_fermi_level_percent": {"Sb 5p": 43, "Pd 4d": 18, "Sr 4d": 17, "Pt 5d": 10, "Sb 5s": 5, "the rest": 8}, "states_at_the_fermi_level_per_eV_per_atom_of_its_element": {"Sr 4d": 0.34, "Pd 4d": 0.24, "Pt 5d": 0.4, "Sb 5s": 0.049, "Sb 5p": 0.44}}, "ground_state": {"method": "r²SCAN", "program": "our DFT code", "energy_above_hull_meV_per_atom": 12, "magnetic_order": "none"}, "notes_on_the_results": {"notes": ["Within 1.5 eV of the Fermi level the density of states, per eV and atom and averaged over about 0.1 eV, is highest (0.68) at −1.20 eV. Within 1.5 eV of the Fermi level it is lowest (0.22) at the upper end of that range."]}, "run_times": {"this_property": ["Our DFT code, r²SCAN single point with density of states, 2 runs (10 atoms, 256 k-points, 1,176-point k-mesh for the density of states): 44 to 46 s each on 16 vCPUs (AMD EPYC).", "Of these, the runs added for the analysis of the shells (methods run: r²SCAN) used 12 vCPU-minutes.", "Of these, the runs added for the analysis of the Fermi level (methods run: r²SCAN) used 12 vCPU-minutes.", "A calculation may also rest on runs that weren't added for it."]}}